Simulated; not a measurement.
{"material": "amorphous SiO₂/largely crystalline HfO₂ with an oxide layer of 50% Tm and 50% Zr", "family": "dipole layers between amorphous silica and largely crystalline hafnia", "design": {"dopant": "Tm", "codopant": "Zr", "share": 50}, "added_cations_1e14_per_cm2": {"Tm": 3.63, "Zr": 3.63}, "method": "Learned potentials made this structure. NEP89 quenched the two films, and PET-MAD relaxed them, and then, with every mass set to 25 u, melted the middle of the stack at 5000 K, held it at 3200 K for 4.5 ps, cooled it to 1400 K in 9 ps and then to 100 K, and relaxed it. r²SCAN in our DFT code at 500 eV (PAW, Γ point, dipole correction) then relaxed it for up to 12 steps, towards 0.12 eV/Å. Atoms tagged 0 stayed where the potentials put them, and those tagged 2 moved as one body. The undoped stacks' and crystalline oxides' values were calculated beforehand in our DFT code, with the same PAW files. A threshold shift is the vacuum step of a blank, which is the same stack with a layer of HfO₂, less this stack's. The learned potential is poor for open 4f shells, so it melted Lu in place of Tm, and only the DFT relaxation tells the two apart. There Tm is trivalent, with its 4f electrons held in the core, so their levels are left out of the gap.", "check_against_measurements": "This method missed its check: for six elements, differences between mean shifts were 0.32 V off, where 0.25 was allowed and predicting no change gives 0.44. That supports a large change's direction, and not its size. The other quantities are unchecked. No measured shift was compared for Tm. No measured shift was compared for Zr.", "limits": "There is no silicon channel, gate metal or fixed charge, and the layer was put at the interface by hand. The potentials have no explicit long-range electrostatics. PET-MAD's energies favour large dipoles more than r²SCAN's do, so it probably exaggerates differences between layers. The slab's free faces can set its gap. The melt's height is fixed by an assumed volume for each oxide, which the added thickness mostly repeats.", "note": "This is one small glass. Its step scatters from glass to glass by 0.6 to 1.2 V, depending on the layer, so only the mean of many is a prediction. A state's shares are as our DFT code divides it among the atoms, and another division would give other shares.", "caution": "Some of these results are doubtful; see the notes after them.", "zero_of_the_shifts": "The blank only adds HfO₂ to HfO₂, which should shift nothing, yet its vacuum step lies 0.26 ± 0.05 V from that of the stack with no layer, for an unknown cause. So the zero of these shifts is unsure by about that much, and those from the blank were mostly more negative than the measured ones. This layer's mean shift is negative from the blank and positive from the stack with no layer, so the calculation doesn't show which way it moves a threshold.", "threshold_shift_of_all_cells_V": {"mean": -0.135, "standard_error": 0.071, "cells": 128, "mean_from_the_stack_with_no_layer": 0.13}, "r2SCAN": {"vacuum_step_hafnia_less_silica_eV": -1.445, "slab_gap_eV": 3.926, "highest_filled_state_shares": {"O": 0.95, "Si": 0.0, "Hf": 0.04, "Tm": 0.0, "Zr": 0.01}, "lowest_empty_state_shares": {"O": 0.39, "Si": 0.0, "Hf": 0.44, "Tm": 0.01, "Zr": 0.16}, "threshold_shift_V": 0.3, "largest_force_left_eV_per_angstrom": 0.101, "dopants": {"Tm": {"effective_coordination_number": 5.89, "oxygen_bond_angstrom": 2.256, "share_of_its_oxygens_on_Si": 0.33, "share_of_its_oxygens_on_Hf": 0.76}, "Zr": {"effective_coordination_number": 5.52, "oxygen_bond_angstrom": 2.116, "share_of_its_oxygens_on_Si": 0.24, "share_of_its_oxygens_on_Hf": 0.53}}, "Si_O_Si_bridges": 43, "oxygens_on_one_Si": 10, "O_O_bonds": 0}, "structure_from_the_learned_potentials": {"cell_angstrom": [10.5, 10.5, 29.0], "elements": "O O O O O O O O O Si O O Si Si O Si Si Si O O O O O O O Si O O O O O Si O O O O O O O O O O Si Si Si O Si O O O Si O O O Si Si O O Si Si Si O Si O Si Si O O Si O Si Si O Hf O O Hf Hf Hf O O Hf Hf O O O O Hf O O O O Hf Hf Hf Hf Hf O O O O Hf Hf O O O Hf O Hf O O O Hf Hf O O Hf O O Hf O Hf O O O Hf Hf O O O O O O Hf O O O O O O O O O O O O O O O Tm O Zr O O Tm O Zr O O Tm O Zr Zr O Tm O", "tags": "0110111011010100010100100010011100100001110011011111110100010000010011112111221212211112112211111122211222221222112122222212122111112212221211111111111111111111111111", "positions_angstrom": [[2.528, 2.356, 7.806], [2.793, 8.216, 11.102], [7.192, 2.179, 10.308], [9.384, 2.866, 5.533], [2.731, 2.648, 12.275], [1.188, 4.557, 11.255], [9.149, 8.695, 10.816], [5.701, 1.542, 8.191], [7.162, 3.896, 14.139], [1.671, 8.003, 9.962], [9.777, 0.232, 5.802], [0.657, 6.947, 10.621], [1.121, 2.605, 8.58], [7.973, 1.048, 11.156], [4.651, 5.591, 5.263], [5.046, 5.304, 8.417], [5.757, 1.38, 6.578], [9.866, 9.774, 9.809], [10.267, 6.33, 7.618], [7.088, 10.167, 11.242], [6.161, 8.542, 7.92], [0.676, 4.146, 8.423], [7.898, 0.747, 17.47], [8.3, 8.687, 6.251], [2.06, 7.514, 8.404], [2.782, 2.344, 6.187], [3.6, 0.194, 11.996], [6.246, 7.569, 5.478], [6.214, 5.723, 7.385], [6.889, 7.637, 10.274], [0.944, 9.46, 9.862], [10.45, 5.599, 11.128], [2.756, 3.814, 5.499], [6.211, 10.37, 6.104], [4.984, 3.588, 15.505], [10.495, 1.789, 7.738], [9.468, 9.701, 8.257], [2.093, 6.323, 6.094], [4.251, 1.66, 5.965], [4.836, 9.196, 10.119], [1.24, 2.206, 10.14], [6.583, 1.578, 15.285], [6.706, 8.83, 6.424], [8.045, 3.649, 6.119], [4.024, 9.184, 11.545], [5.149, 2.179, 13.142], [3.29, 5.213, 6.082], [9.38, 0.704, 10.394], [8.32, 1.425, 12.681], [4.754, 6.646, 9.273], [4.044, 1.752, 12.011], [5.6, 4.04, 9.255], [4.607, 2.036, 10.537], [7.445, 8.006, 12.816], [1.117, 7.121, 7.132], [6.907, 1.882, 16.86], [1.428, 1.684, 5.538], [7.371, 4.934, 5.291], [9.78, 4.975, 8.384], [1.309, 2.98, 11.582], [6.162, 5.963, 5.78], [6.855, 2.518, 6.143], [9.676, 9.382, 6.686], [8.59, 4.231, 7.559], [10.389, 1.69, 6.106], [5.628, 8.017, 9.345], [3.717, 4.89, 7.612], [0.492, 8.458, 6.441], [5.953, 2.795, 14.407], [9.38, 5.199, 9.942], [5.784, 2.452, 9.534], [7.604, 8.618, 11.318], [3.586, 8.977, 23.737], [1.608, 6.254, 19.662], [0.095, 5.044, 20.076], [5.759, 9.334, 16.201], [1.837, 2.576, 23.307], [1.838, 7.825, 23.304], [4.017, 3.548, 17.377], [7.089, 6.536, 23.673], [2.554, 4.954, 17.099], [3.586, 5.161, 22.206], [5.337, 7.824, 23.305], [0.048, 0.732, 17.816], [5.418, 1.54, 17.621], [0.744, 3.861, 15.13], [4.162, 7.695, 18.288], [0.091, 10.412, 22.206], [0.164, 7.699, 19.943], [9.678, 5.632, 12.572], [0.085, 3.727, 23.73], [5.336, 9.292, 21.917], [1.673, 1.196, 19.391], [5.383, 6.283, 19.317], [3.41, 6.808, 16.564], [0.403, 8.988, 18.401], [5.615, 1.789, 19.74], [0.18, 10.425, 20.13], [0.088, 6.538, 23.673], [3.588, 1.287, 23.679], [1.838, 4.041, 21.915], [5.887, 8.285, 14.497], [1.24, 8.87, 15.208], [8.84, 9.296, 21.913], [1.839, 1.314, 21.725], [8.84, 6.566, 21.719], [8.837, 2.574, 23.3], [0.088, 8.979, 23.731], [8.84, 0.82, 19.429], [7.084, 3.725, 23.726], [5.334, 1.313, 21.719], [7.088, 1.286, 23.67], [8.583, 7.132, 19.613], [9.034, 3.955, 19.043], [5.337, 6.564, 21.721], [5.152, 5.414, 17.496], [5.336, 2.575, 23.3], [8.837, 4.044, 21.912], [8.843, 1.316, 21.717], [0.087, 5.16, 22.205], [1.84, 6.563, 21.722], [7.088, 10.409, 22.204], [7.267, 5.397, 20.007], [3.587, 3.728, 23.732], [6.79, 7.666, 18.83], [7.086, 5.161, 22.205], [3.587, 10.41, 22.21], [8.88, 9.112, 18.784], [8.227, 9.702, 14.811], [0.91, 0.443, 15.102], [10.261, 3.723, 17.446], [3.773, 0.698, 19.813], [1.84, 9.289, 21.913], [8.839, 7.828, 23.301], [4.67, 3.463, 19.224], [3.587, 6.536, 23.677], [0.088, 1.286, 23.676], [5.335, 4.042, 21.91], [9.158, 5.998, 18.068], [7.088, 8.977, 23.73], [3.508, 5.676, 20.073], [7.595, 2.56, 19.532], [3.081, 8.84, 16.074], [9.251, 5.464, 15.206], [0.026, 8.944, 13.602], [7.445, 7.274, 15.443], [1.547, 6.808, 15.283], [4.875, 6.703, 15.151], [2.152, 9.938, 18.44], [4.196, 9.771, 17.728], [10.231, 2.421, 19.657], [9.5, 0.361, 13.986], [9.365, 2.063, 15.149], [0.123, 2.658, 12.634], [7.818, 9.071, 16.865], [2.371, 2.238, 17.639], [0.372, 5.469, 16.477], [6.976, 0.162, 20.108], [10.228, 8.619, 16.47], [9.094, 7.335, 13.963], [4.772, 8.62, 12.853], [9.513, 3.761, 13.981], [0.598, 2.073, 16.374], [1.446, 7.1, 17.856], [6.745, 5.225, 15.921], [7.393, 3.434, 17.088]]}, "structure_after_r2SCAN": {"cell_angstrom": [10.5, 10.5, 29.0], "elements": "O O O O O O O O O Si O O Si Si O Si Si Si O O O O O O O Si O O O O O Si O O O O O O O O O O Si Si Si O Si O O O Si O O O Si Si O O Si Si Si O Si O Si Si O O Si O Si Si O Hf O O Hf Hf Hf O O Hf Hf O O O O Hf O O O O Hf Hf Hf Hf Hf O O O O Hf Hf O O O Hf O Hf O O O Hf Hf O O Hf O O Hf O Hf O O O Hf Hf O O O O O O Hf O O O O O O O O O O O O O O O Tm O Zr O O Tm O Zr O O Tm O Zr Zr O Tm O", "tags": "0110111011010100010100100010011100100001110011011111110100010000010011112111221212211112112211111122211222221222112122222212122111112212221211111111111111111111111111", "positions_angstrom": [[2.528, 2.356, 7.806], [2.794, 8.203, 11.092], [7.171, 2.181, 10.291], [9.384, 2.866, 5.533], [2.761, 2.645, 12.268], [1.219, 4.532, 11.219], [9.143, 8.676, 10.772], [5.701, 1.542, 8.191], [7.271, 3.886, 13.926], [1.673, 8.002, 9.952], [9.777, 0.232, 5.802], [0.662, 6.933, 10.583], [1.121, 2.605, 8.58], [7.962, 1.059, 11.136], [4.651, 5.591, 5.263], [5.046, 5.304, 8.417], [5.757, 1.38, 6.578], [9.874, 9.772, 9.801], [10.267, 6.33, 7.618], [7.086, 10.17, 11.206], [6.161, 8.542, 7.92], [0.676, 4.146, 8.423], [8.113, 0.723, 17.199], [8.3, 8.687, 6.251], [2.06, 7.514, 8.404], [2.782, 2.344, 6.187], [3.581, 0.186, 11.962], [6.246, 7.569, 5.478], [6.214, 5.723, 7.385], [6.847, 7.644, 10.265], [0.949, 9.461, 9.868], [10.484, 5.575, 11.084], [2.756, 3.814, 5.499], [6.211, 10.37, 6.104], [5.117, 3.548, 15.313], [10.495, 1.789, 7.738], [9.468, 9.701, 8.257], [2.093, 6.323, 6.094], [4.251, 1.66, 5.965], [4.796, 9.227, 10.04], [1.28, 2.171, 10.118], [6.755, 1.549, 15.028], [6.706, 8.83, 6.424], [8.045, 3.649, 6.119], [4.022, 9.193, 11.479], [5.229, 2.154, 12.982], [3.29, 5.213, 6.082], [9.387, 0.695, 10.398], [8.336, 1.464, 12.633], [4.732, 6.647, 9.264], [4.05, 1.738, 11.941], [5.604, 4.048, 9.255], [4.546, 2.027, 10.451], [7.499, 7.989, 12.759], [1.117, 7.121, 7.132], [7.13, 1.852, 16.582], [1.428, 1.684, 5.538], [7.371, 4.934, 5.291], [9.78, 4.975, 8.384], [1.353, 2.958, 11.545], [6.162, 5.963, 5.78], [6.855, 2.518, 6.143], [9.676, 9.382, 6.686], [8.59, 4.231, 7.559], [10.389, 1.69, 6.106], [5.598, 8.019, 9.324], [3.717, 4.89, 7.612], [0.492, 8.458, 6.441], [6.077, 2.772, 14.211], [9.378, 5.178, 9.936], [5.769, 2.459, 9.517], [7.6, 8.624, 11.274], [3.905, 8.898, 23.402], [1.932, 6.196, 19.315], [0.44, 4.978, 19.76], [5.997, 9.361, 15.956], [2.156, 2.497, 22.972], [2.156, 7.746, 22.969], [4.2, 3.502, 17.204], [7.407, 6.457, 23.338], [2.712, 4.945, 17.027], [3.905, 5.082, 21.871], [5.656, 7.745, 22.97], [0.236, 0.703, 17.527], [5.646, 1.513, 17.352], [0.869, 3.863, 14.887], [4.407, 7.672, 18.018], [0.409, 10.333, 21.871], [0.459, 7.638, 19.634], [9.726, 5.612, 12.515], [0.403, 3.648, 23.395], [5.654, 9.213, 21.582], [1.955, 1.145, 19.091], [5.668, 6.331, 19.056], [3.577, 6.759, 16.324], [0.67, 8.939, 18.079], [5.907, 1.709, 19.438], [0.496, 10.354, 19.803], [0.406, 6.458, 23.338], [3.907, 1.208, 23.344], [2.156, 3.962, 21.58], [5.961, 8.213, 14.34], [1.507, 8.828, 14.89], [9.158, 9.216, 21.578], [2.158, 1.235, 21.39], [9.159, 6.487, 21.384], [9.156, 2.495, 22.965], [0.407, 8.9, 23.396], [9.133, 0.776, 19.115], [7.403, 3.646, 23.391], [5.652, 1.234, 21.384], [7.407, 1.206, 23.335], [8.895, 7.11, 19.319], [9.33, 3.908, 18.822], [5.656, 6.484, 21.386], [5.383, 5.309, 17.343], [5.654, 2.496, 22.965], [9.155, 3.965, 21.577], [9.161, 1.237, 21.382], [0.405, 5.081, 21.87], [2.158, 6.484, 21.386], [7.406, 10.33, 21.869], [7.57, 5.37, 19.695], [3.906, 3.649, 23.398], [7.098, 7.64, 18.474], [7.405, 5.082, 21.87], [3.906, 10.331, 21.875], [9.169, 9.077, 18.491], [8.588, 9.681, 14.573], [1.157, 0.407, 14.845], [10.475, 3.667, 17.198], [4.073, 0.484, 19.52], [2.159, 9.21, 21.578], [9.157, 7.748, 22.966], [4.722, 3.249, 19.06], [3.906, 6.457, 23.342], [0.406, 1.207, 23.342], [5.653, 3.963, 21.575], [9.489, 5.962, 17.814], [7.406, 8.898, 23.395], [3.822, 5.627, 19.767], [7.858, 2.518, 19.259], [3.387, 8.754, 15.712], [9.338, 5.441, 15.064], [0.291, 8.919, 13.316], [7.589, 7.295, 15.287], [1.78, 6.735, 15.038], [5.085, 6.558, 14.969], [2.372, 9.956, 17.998], [4.436, 9.756, 17.454], [10.534, 2.367, 19.394], [9.779, 0.377, 13.698], [9.548, 2.002, 14.964], [0.15, 2.557, 12.534], [8.045, 9.056, 16.612], [2.582, 2.192, 17.356], [0.541, 5.432, 16.228], [7.278, 0.075, 19.788], [10.478, 8.516, 16.135], [9.252, 7.41, 13.867], [4.822, 8.605, 12.734], [9.536, 3.739, 13.844], [0.8, 2.038, 16.105], [1.746, 7.165, 17.566], [6.906, 5.22, 15.714], [7.594, 3.4, 16.804]]}, "notes_on_the_results": {"known_limit": "Where our DFT code holds a lanthanide's 4f shell in the core, it uses pslibrary's PAW files with an added f projector. That projector was set by agreement with VASP, so a repeat in VASP isn't wholly independent. "}, "run_times": ["melt and quench of 2 cells with the learned potential PET-MAD, 64 runs (166 atoms): 2,627 to 6,850 s each on 4 vCPUs (AMD EPYC, Intel Xeon).", "r²SCAN relaxation in our DFT code, 128 runs (166 atoms): 137 to 1,995 s each on 16 vCPUs (AMD EPYC, Intel Xeon).", "HSE06 single point in our DFT code, 4 runs (166 atoms): 693 to 1,357 s each on 16 vCPUs (AMD EPYC, Intel Xeon)."]}